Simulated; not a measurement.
{"formula": "SrPd4Zn2Al", "space_group": "R-3m", "property": "orbital make-up of the electronic states", "method": {"name": "r²SCAN, with Löwdin's projections of the states", "program": "our DFT code", "known_error": "In our tests on 61 crystals, our DFT code and VASP agreed within 0.05 eV on a centre and 1 point on a share nine times in ten, but another choice of orbitals often changes a share by 10 to 60% of itself, and typically moves a centre by 0.1 eV, or by 0.3 for an early metal's d and 0.7 for a metal's p."}, "notes": ["Our DFT code projects the states on free atoms' orbitals, made orthogonal by Löwdin's method, and our own script averages over energy, so counts and shares are approximate.", "A shell's centre is the mean energy of the middle 80% of its filled states, over all its element's atoms, and its marks are the means around their 10% and 90% points. Its count includes its share of the bonds, so a formally empty shell has one too.", "In our tests against measurement (in arXiv:1505.05245 and arXiv:2007.11150), r²SCAN put the d states of Zn and Cd 1.6 to 3.2 eV too high.", "Energies are from the Fermi level, and states are counted down to −12 eV, or −17 for Zn 3d and Al 3p. A shell may have gaps between its marks, so its centre is a mean and needn't be a level. Weight in a distant band can pull a mark far out, and the centre too.", "Densities of states are of both spins, and are converged to about 5%, except beside narrow peaks and in dips. Those at the Fermi level are averaged over about 0.1 eV, so beside a steep edge they take in its tail.", "The empty d shell of Sr is projected on for the shares, and not for the counts.", "The d shell of Sr is wide enough to take in part of the neighbours' states, so its weight at the Fermi level can be too high."], "caution": "Some of these results are doubtful; see the notes after them.", "structure": {"cell": {"a": 4.305, "c": 26.554}, "sites": [["Sr", "3a", 0, 0, 0], ["Pd", "6c", 0, 0, 0.1343], ["Pd", "6c", 0, 0, 0.409], ["Zn", "6c", 0, 0, 0.2366], ["Al", "3b", 0, 0, 0.5]], "relaxed_in": "r²SCAN", "starting_structure": "a calculated one from the Alexandria database"}, "values": {"filled_shells": {"Pd 4d": {"electrons_per_atom": 9.5, "centre_eV": -3.33, "lower_mark_eV": -5.1, "upper_mark_eV": -2.1}, "Zn 3d": {"electrons_per_atom": 10.0, "centre_eV": -7.36, "lower_mark_eV": -7.5, "upper_mark_eV": -6.7}, "Al 3p": {"electrons_per_atom": 2.3, "centre_eV": -4.14, "lower_mark_eV": -7.1, "upper_mark_eV": -0.5}}, "states_at_the_fermi_level_per_eV_per_atom": 0.48, "mean_states_per_eV_per_atom_in_ranges_from_the_fermi_level": {"−1.5 to 0 eV": 0.29, "−0.3 to 0 eV": 0.39, "0 to 0.3 eV": 0.43, "0 to 1.5 eV": 0.4}, "shares_at_the_fermi_level_percent": {"Pd 4d": 23, "Sr 4d": 18, "Al 3p": 14, "Zn 3d": 1, "the rest": 44}, "states_at_the_fermi_level_per_eV_per_atom_of_its_element": {"Sr 4d": 0.7, "Pd 4d": 0.22, "Zn 3d": 0.012, "Al 3p": 0.52}}, "ground_state": {"method": "r²SCAN", "program": "our DFT code", "energy_above_hull_meV_per_atom": 91, "magnetic_order": "none"}, "notes_on_the_results": {"notes": ["Within 1.5 eV of the Fermi level the density of states, per eV and atom and averaged over about 0.1 eV, is highest (0.48) at +0.05 eV. Within 1.5 eV of the Fermi level it is lowest (0.20) at −1.45 eV.", "The rest of the states lies in shells that aren't named, such as most elements' outer s, or in no orbital, as between the atoms. At the Fermi level it is so large that the named shells are a poor description. Most metals' empty p shells aren't projected on, so their neighbours' counts and shares take in part of that weight."]}, "run_times": {"this_property": ["Our DFT code, r²SCAN single point with density of states, 2 runs (8 atoms, 10×10×10 k-mesh, 18×18×18 k-mesh for the density of states): 31 to 32 s each on 16 vCPUs (AMD EPYC).", "Of these, the runs added for the analysis of the shells (methods run: r²SCAN) used 8.3 vCPU-minutes.", "Of these, the runs added for the analysis of the Fermi level (methods run: r²SCAN) used 8.5 vCPU-minutes.", "A calculation may also rest on runs that weren't added for it."]}}